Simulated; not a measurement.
{"formula": "AgGaS2", "space_group": "I-42d", "property": "an insulator's gap by GW with its levels iterated, and r²SCAN's screening held", "method": {"name": "evGW₀, starting from the crystal as relaxed in r²SCAN", "program": "VASP 6.6.1; our DFT code", "as_run": ["evGW₀, by VASP on top of our DFT code's G₀W₀, on the structure that r²SCAN relaxed in our DFT code, without spin–orbit coupling or phonons. The levels in G are iterated, while the orbitals and the screening stay r²SCAN's."], "by_quantity": ["band gap, least direct gap: evGW₀"], "in_general": "The quasiparticle levels are put back into the Green's function until they reproduce themselves, while the orbitals and the screening stay r²SCAN's. That suits s and p semiconductors, and fails where r²SCAN's bands are poor. Spin–orbit coupling and phonons are left out. On nine simple solids it missed measured gaps, with phonons' effect removed, by 0.1 eV on average and 0.4 at worst. Those tests extrapolated the basis, where this calculation takes our DFT code's correction for it, and their errors needn't hold where compact d or f levels form a band edge. Our DFT code calculates the first step and VASP the further cycles. Our own scripts extrapolate the first step in k-points, apply our DFT code's correction for the incomplete basis, add the cycles' change, and interpolate onto denser bands."}, "notes": ["evGW₀, by VASP on top of our DFT code's G₀W₀, on the structure that r²SCAN relaxed in our DFT code, without spin–orbit coupling or phonons. The levels in G are iterated, while the orbitals and the screening stay r²SCAN's."], "caution": "Some of these results are doubtful; see the notes after them.", "structure": {"cell": {"a": 5.758, "c": 10.384}, "sites": [["Ag", "4a", 0, 0, 0], ["Ga", "4b", 0, 0, 0.5], ["S", "8d", 0.2894, 0.25, 0.125]], "relaxed_in": "r²SCAN", "starting_structure": "a measured one from the Crystallography Open Database"}, "values": {"band_gap_by_evGW₀_in_eV": 2.77, "least_direct_gap_by_evGW₀_in_eV": 2.77}, "notes_on_the_results": {"notes": ["Band gap by evGW₀: 2.77 eV, direct, at Γ.", "Between the two edge states r²SCAN gives a gap of 1.57 eV, one step of GW from it gives 2.59 and evGW₀ gives 2.77.", "One step keeps only the share Z of the correction, 0.76 at the top and 0.80 at the bottom.", "Convergence: the first step is our DFT code's, extrapolated in its k-mesh, and with that program's own correction for its incomplete basis, which VASP's cycles lack. What the cycles add to it is VASP's, on 16 k-points with the screening cut off at 100 eV. The numerical error is about ±0.28 eV, its largest part from the first step. That error's share from the basis isn't measured for this crystal, but is taken as 40% of G₀W₀'s correction for it, and at least 0.25 eV, with more for the cycles.", "The compact d levels of Ag converge very slowly with the basis in GW, so where they form a band edge, the gap rests on our DFT code's correction for that basis, and may be off by a few tenths of an eV."], "on_the_method": {"caveats": ["The compact d levels of Ag converge very slowly with the basis in GW, so where they form a band edge, the gap rests on our DFT code's correction for that basis, and may be off by a few tenths of an eV.", "The numerical error is about ±0.28 eV, its largest part from the first step. That error's share from the basis isn't measured for this crystal, but is taken as 40% of G₀W₀'s correction for it, and at least 0.25 eV, with more for the cycles."], "uncertainty_of_the_calculation": {"band gap": "0.28 eV"}}}, "run_times": {"this_calculation": ["Our DFT code, G₀W₀@r²SCAN quasiparticle energies with their ground state, 2 runs (8 atoms, 435 bands, 100 eV screening cutoff): 2.2 min (16 k-points) and 13 min (32 k-points) on 4 vCPUs (Intel Xeon).", "Our DFT code, G₀W₀@r²SCAN quasiparticle energies without the basis correction, with their ground state (8 atoms, 32 k-points, 435 bands, 100 eV screening cutoff): 31 s on 4 vCPUs (Intel Xeon).", "Our DFT code, G₀W₀@r²SCAN quasiparticle energies with the basis correction, with their ground state (8 atoms, 32 k-points, 270 bands, 101 eV screening cutoff): 25 s on 4 vCPUs (Intel Xeon).", "Our DFT code, r²SCAN single point with band energies (8 atoms, 75 k-points, bands at 5 k-points): 11 s on 4 vCPUs (Intel Xeon)."]}}